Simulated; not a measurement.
{"formula": "CuRuO4", "space_group": "I4_1/a", "property": "relaxed structure and formation energy", "method": {"name": "r²SCAN+U+rVV10 (U = 3 eV on Cu)", "program": "dft", "known_error": "On oxides, oxysalts and halides of mono- and divalent Cu in our tests, each left out of the fit of its elements' energies, it missed measured formation enthalpies by 0.02 eV per atom on average. Its competing phases and elements may have used any of our builds. Put on one zero, their energies agreed within 0.13 meV per atom in nine of ten, but about one magnetic run in fifty ended in another state."}, "notes": ["The hull is built from a list of measured and predicted phases of these elements, in the same method. Most of those were relaxed by a learned potential and then loosely by DFT, which in a few left the potential's cell as it was.", "The energies of the metals with a U, and of O₂, F₂ and Cl₂, each have a shift that is fitted to measured formation enthalpies.", "The states at the Fermi level are averaged over about 0.1 eV.", "The formation energy is relative to Cu's fitted energy, hcp Ru and O₂'s fitted energy."], "caution": "Some of these results are doubtful; see the notes after them.", "values": {"formation_energy_eV_per_atom": -0.77, "energy_above_hull_meV_per_atom": 153, "band_gap_eV": 0.0, "states_at_fermi_level_per_eV_per_atom": 0.33, "unenhanced_sommerfeld_coefficient_mJ_per_K2_per_mol_of_atoms": 0.79, "density_g_per_cm3": 5.56, "volume_Å3_per_atom": 11.38, "magnetic_order": "none", "dimensions_of_bonding": 3, "is_polar": false, "nearest_neighbours_Å": {"Ru–O": 1.75, "Cu–O": 2.0}, "neighbours": {"Cu": "8 O (4 at 2.00 and 4 at 2.71 Å)", "Ru": "4 O at 1.75 Å [RuO₄ tetrahedron, angles 104 to 121°]", "O": "1 Ru at 1.75 Å and 2 Cu at 2.00 and 2.71 Å"}, "shortest_distances_of_other_pairs_Å": {"Cu–Ru": 3.32, "Cu–Cu": 3.89, "Ru–Ru": 3.89}, "lowest_mixture_of_other_formulas": [{"formula": "Ru2O5", "space_group": "C2/c", "share_of_atoms": 0.583, "formation_energy_eV_per_atom": -1.113, "structure_is_from": "Alexandria"}, {"formula": "CuO", "space_group": "C2/c", "share_of_atoms": 0.333, "formation_energy_eV_per_atom": -0.818, "structure_is_from": "the Materials Project"}, {"formula": "O2", "share_of_atoms": 0.083}], "energy_above_that_mixture_meV_per_atom": 153}, "structure": {"origin_choice": 2, "cell": {"a": 4.69, "c": 12.42}, "sites": [["Cu", "4a", 0, 0.25, 0.125], ["Ru", "4b", 0, 0.25, 0.625], ["O", "16f", 0.2067, -0.0003, 0.6946]], "relaxed_in": "r²SCAN+U+rVV10 (U = 3 eV on Cu)", "before_relaxation": {"source": "a calculated one from the Alexandria database", "space_group": "I4_1/a", "origin_choice": 2, "cell": {"a": 4.619, "c": 15.651}, "sites": [["Cu", "4a", 0, 0.25, 0.125], ["Ru", "4b", 0, 0.25, 0.625], ["O", "16f", 0.2287, 0.0099, 0.683]]}}, "notes_on_the_results": {"notes": ["DFT reaches this structure both by itself and after a learned potential has taken the relaxation's first steps. No distortion of lower symmetry was looked for, except any that an order of spins or orbitals brings, so the crystal may be unstable against one.", "The crystal's relaxation moved far from the starting structure.", "Through its 8 O, Cu shares edges with 4 Cu, and corners with 8 Ru. Through its 4 O, Ru shares corners with 8 Cu.", "The strongest bonds, judged by their lengths, form layers, but the longer bonds between those, of which the shortest is Cu–O at 2.71 Å, add up to enough for the network to count as three-dimensional.", "Another structure of this formula, one from Alexandria in space group Pnc2, lies 102 meV per atom below the crystal. That structure has a formation energy of −0.871 eV per atom and 10.0 Å³ per atom, and is listed with 12 atoms in its primitive cell. On its own mesh of k-points, that structure's gap is zero in r²SCAN+U+rVV10 (a full calculation may find another magnetic order, and a gap that differs by about 1 eV).", "The relaxed crystal is itself among the listed phases, one built by analogy with a form of AgRuO₄.", "No lower state came from starting with parallel or opposed spins.", "Occupations of the d shells' natural orbitals, out of 1 for each spin, with U = 3 eV on Cu: Cu, 0.98 × 2, 0.96 × 2, 0.91 in both spins.", "The crystal comes out as a metal with its U, which suits insulators: a U favours moments, and an order of charges or orbitals that would open a gap can be missed."]}, "run_times": {"relaxation_and_ground_state": ["The learned potential PET-MAD, first guess at the structure, which DFT may not use (12 atoms): 15 s on 4 vCPUs (AMD EPYC).", "r²SCAN+U+rVV10 single point, 13 runs (12 atoms): from 7 s (288 k-points, light settings) to 23 s (200 k-points, spin-polarised, light settings) on 4 vCPUs (AMD EPYC), summing to 3.2 min.", "r²SCAN+U+rVV10 single point, 5 runs (24 atoms, spin-polarised, light settings): from 14 s (100 k-points) to 40 s (144 k-points) on 16 vCPUs (AMD EPYC), summing to 2.3 min.", "r²SCAN+U+rVV10 relaxation, 5 runs (12 atoms): from 4 s (256 k-points, 2 steps) to 19 s (864 k-points, 6 steps) on 16 vCPUs (AMD EPYC), summing to 60 s.", "r²SCAN+U+rVV10 single point with band energies (12 atoms, 864 k-points, bands at 231 k-points): 17 s on 16 vCPUs (AMD EPYC).", "Together these used 71 vCPU-minutes."]}}